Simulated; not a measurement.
{"formula": "Co4Ni2Pd3", "space_group": "C2/m", "property": "orbital make-up of the electronic states", "method": {"name": "r²SCAN, with Löwdin's projections of the states", "program": "our DFT code", "known_error": "In our tests on 61 crystals, our DFT code and VASP agreed within 0.05 eV on a centre and 1 point on a share nine times in ten, but another choice of orbitals often changes a share by 10 to 60% of itself, and typically moves a centre by 0.1 eV, or by 0.3 for an early metal's d and 0.7 for a metal's p."}, "notes": ["Our DFT code projects the states on free atoms' orbitals, made orthogonal by Löwdin's method, and our own script averages over energy, so counts and shares are approximate.", "A shell's centre is the mean energy of the middle 80% of its filled states, over all its element's atoms, and its marks are the means around their 10% and 90% points. Its count includes its share of the bonds, so a formally empty shell has one too.", "Energies are from the Fermi level, and states are counted down to −12 eV. A shell may have gaps between its marks, so its centre is a mean and needn't be a level. Weight in a distant band can pull a mark far out, and the centre too.", "Densities of states are of both spins, and are converged to about 5%, except beside narrow peaks and in dips. Those at the Fermi level are averaged over about 0.1 eV, so beside a steep edge they take in its tail.", "The rest of the states lies in shells that aren't named, such as most elements' outer s, or in no orbital, as between the atoms. Most metals' empty p shells aren't projected on, so their neighbours' counts and shares take in part of that weight.", "The remaining notes are on the crystal's structure and ground state.", "r²SCAN puts the magnetic metals Cr, Fe and Co too low in energy beside many of their compounds, so one that has been made can seem unstable, most of all where that element is among its competing phases.", "r²SCAN can give a metal moments that are too large, or that the real one lacks, and can choose the wrong order."], "values": {"filled_shells": {"Co 3d": {"electrons_per_atom": 7.7, "centre_eV": -2.81, "lower_mark_eV": -4.9, "upper_mark_eV": -0.8}, "Ni 3d": {"electrons_per_atom": 8.8, "centre_eV": -2.05, "lower_mark_eV": -4.1, "upper_mark_eV": -0.6}, "Pd 4d": {"electrons_per_atom": 9.3, "centre_eV": -3.42, "lower_mark_eV": -5.4, "upper_mark_eV": -1.1}}, "states_at_the_fermi_level_per_eV_per_atom": 0.71, "mean_states_per_eV_per_atom_in_ranges_from_the_fermi_level": {"−1.5 to 0 eV": 1.42, "−0.3 to 0 eV": 0.88, "0 to 0.3 eV": 0.75, "0 to 1.5 eV": 0.89}, "shares_at_the_fermi_level_percent": {"Co 3d": 45, "Ni 3d": 25, "Pd 4d": 17, "the rest": 13}, "states_at_the_fermi_level_per_eV_per_atom_of_its_element": {"Co 3d": 0.72, "Ni 3d": 0.8, "Pd 4d": 0.36}}, "structure": {"cell": {"a": 10.929, "b": 3.663, "c": 5.811, "beta": 108.39}, "sites": [["Co", "4i", 0.1229, 0, 0.6812], ["Co", "4i", 0.3225, 0, 0.0013], ["Ni", "4i", 0.2257, 0, 0.3311], ["Pd", "2a", 0, 0, 0], ["Pd", "4i", 0.4387, 0, 0.6591]], "relaxed_in": "r²SCAN", "starting_structure": "a calculated one from the Alexandria database"}, "ground_state": {"method": "r²SCAN", "program": "our DFT code", "energy_above_hull_meV_per_atom": 70, "magnetic_order": "ferromagnetic"}, "notes_on_the_results": {"notes": ["Within 1.5 eV of the Fermi level the density of states, per eV and atom and averaged over about 0.1 eV, is highest (2.23) at the lower end of that range. Within 1.5 eV of the Fermi level it is lowest (0.33) at the upper end of that range."]}, "run_times": {"this_property": ["Our DFT code, r²SCAN single point with density of states (9 atoms, 700 k-points, 4,332-point k-mesh for the density of states, spin-polarised): 2.6 min on 16 vCPUs (AMD EPYC)."]}}